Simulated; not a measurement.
{"formula": "K2AuO2", "space_group": "I4/mmm", "property": "band gap", "method": {"name": "HSE06, without phonons or spin–orbit coupling, but for the values that name the coupling", "program": "dft", "known_error": "We have no test on such magnets, and in our tests on 44 magnetic insulators of 3d metals HSE06 missed the measured gap by 0.7 eV on average."}, "notes": ["Whether the gap is direct is judged in the zone of the magnetic cell, which is twice as large as the crystal's primitive cell and folds its bands.", "That is with the moments along c, and is only an estimate, since a magnet's band edges may be other states in the two methods.", "The remaining notes are on the crystal's structure and ground state.", "r²SCAN can choose the wrong magnetic order, or give one to a crystal that really has none."], "caution": "The crystal's structure or ground state is in some doubt; see the notes after the results.", "values": {"band_gap_eV": 1.48, "gap_type": "indirect", "least_direct_gap_eV": 1.73, "band_gap_with_spin_orbit_eV": 1.47, "sizes_of_the_largest_moments_within_atomic_spheres_μB": {"O": 0.34, "Au": 0.24}}, "structure": {"cell": {"a": 3.931, "c": 13.433}, "sites": [["K", "4e", 0, 0, 0.3426], ["Au", "2a", 0, 0, 0], ["O", "4e", 0, 0, 0.1428]], "relaxed_in": "r²SCAN", "starting_structure": "a calculated one, made by putting other elements into a structure from the Materials Project or the Crystallography Open Database and relaxing it with the learned potential PET-OMat"}, "ground_state": {"method": "r²SCAN", "program": "dft", "energy_above_hull_meV_per_atom": 36, "band_gap_eV": 0.21, "band_gap_with_spin_orbit_eV": 0.2, "magnetic_order": "antiferromagnetic"}, "notes_on_the_results": {"notes": ["The gap with spin–orbit coupling is HSE06's, less the 0.01 eV that the coupling takes from the gap in r²SCAN on this structure.", "The coupling changes the ground state's gap by at most a third, and on average narrows its direct gaps by under a third of the least one, so the bands are taken not to be inverted by it.", "The remaining notes are on the crystal's structure and ground state.", "A distortion to a lower symmetry strains the crystal by up to 2.4%, which is averaged out in the structure that is given."]}, "run_times": {"this_property": ["HSE06 single point with band energies, 2 runs (10 atoms, 36 k-points, spin-polarised): 16 s (bands at 9 k-points) and 23 s (bands at 5 k-points) on 16 vCPUs (AMD EPYC)."]}}